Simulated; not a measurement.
{"reaction": "[Ga(iPr)3]2 → 2 Ga(iPr)3", "what": "Splitting the dimer of triisopropylgallium, in the gas", "ligands": {"iPr": "isopropyl"}, "about": "Each species is calculated as one uncharged molecule in vacuum, in its lowest form found, whatever its form in a real solid, liquid or vapour. Molecules are chosen to fill series, and some have never been made.", "series": ["Splitting the dimer of M(iPr)3, in the gas", "Splitting the dimer of GaZ3, in the gas"], "method": {"program": "The DFT code, in Gaussian basis sets, with all electrons and scalar relativity (X2C).", "structures": "Shapes, conformers and spins were searched with the learned potential OrbMol-v2. The lowest few of each spin were then relaxed in PBE0-D3(BJ), which also gave the harmonic vibrations. That used x2c-TZVPPall on C and H, and the energies' basis on other atoms.", "energies": "Single points on those structures, each with a search for lower electronic states, in x2c-TZVPPall (quadruple zeta from K on) with added diffuse functions, and with no counterpoise correction. Open shells are unrestricted, and so is a singlet where that lowers it. Each species has the spin that is lowest in ωB97M-V, which is the main method. ωB97M(2) is a double hybrid.", "thermal_terms": "An ideal gas at 1 bar, of rigid rotors with PBE0-D3(BJ)'s unscaled harmonic vibrations. The entropy of modes under about 100 cm⁻¹ is damped by Grimme's formula. Only one conformer counts, so entropies and free energies of floppy molecules are rough. All the methods share these terms, and the spin–orbit shift.", "charges_and_bond_orders": "Intrinsic charges and spin populations come from the DFT code's own form of intrinsic atomic orbitals, and bond orders are Wiberg–Mayer indices in similar orbitals.", "spin_orbit_coupling": "Only degenerate radicals' first-order lowering is counted, from their PBE0 orbitals, or for a free atom from the DFT code's built-in PBE atom."}, "check_against_measurements": "On 20 measured enthalpies of splitting dimers (halides of Li, Na, K, Al, Ga, In, Sn and Fe, and Al2Me6), ωB97M-V is off by a mean of 5 kJ/mol (3.1%), and passes the marks that were set beforehand. Its changes between like molecules are 14% off, and 28 of the 28 clear ones have the right sign. The other methods' mean errors are PBE0-D3(BJ) 3.7%, r²SCAN-D4 3.7%, ωB97M(2) 2.9%, CCSD(T) 1.5% on 12. CCSD(T)'s leaves out 2 cases with a free Cu atom or opposed spins, withheld by a rule made after this check showed that such values can be far off.", "check_of_the_search": "Of 139 random reactions that were searched again, with 2.5 times the effort and other random starts, 0 of 263 species and 2 of 32 saddles came out over 4 kJ/mol lower. The largest fall in a barrier was 41 kJ/mol (13%). The reaction enthalpies moved by a mean of 0.1 kJ/mol (0.04%). That leaves out 1 whose repeat hadn't ended.", "products_less_reactants": {"enthalpy_at_298_K_kJ_per_mol": {"ωB97M-V": 34.8, "PBE0-D3(BJ)": 32.4, "r²SCAN-D4": 30.1, "ωB97M(2)": 30.1}, "agreement": "The 4 values agree on its sign. They span 5 kJ/mol, or 14% of ωB97M-V's.", "its_parts_kJ_per_mol": {"ωB97M-V electronic energy": 40.1, "spin–orbit shift": 0.0, "PBE0-D3(BJ) zero-point energy": -2.7, "heating to 298 K": -2.5}, "PBE0-D3(BJ)_entropy_at_298_K_J_per_mol_K": 179, "ωB97M-V_Gibbs_energy_at_1_bar_kJ_per_mol": {"298 K": -19, "500 K": -59, "700 K": -98}, "D3(BJ)_dispersion's_part_of_PBE0's_value_kJ_per_mol": 37.7}, "ceilings_on_the_rate": {"method": "A rough ceiling, as no path was searched: the equilibrium constant, times the rate at which the two products would rejoin if every collision of hard spheres 5 Å across did so, and at most kT/h. A barrier to rejoining, a change of spin or the need to line up makes the real rate lower, perhaps by powers of ten. It's the forward rate alone, in the high-pressure limit, so a small molecule at a reactor's pressure can be far slower, and a surface far faster. The rates aren't checked against measurements, and an error of 10 kJ/mol changes one 8-fold at 300 °C. The methods share their entropies, whose error can be tenfold too, and isn't in the spread.", "200 °C": "In every method it's at the cap that kT/h sets, 10^13.0 per s, so the energies don't limit it.", "300 °C": "In every method it's at the cap that kT/h sets, 10^13.1 per s, so the energies don't limit it.", "400 °C": "In every method it's at the cap that kT/h sets, 10^13.1 per s, so the energies don't limit it."}, "species": [{"species": "[Ga(iPr)3]2", "name": "triisopropylgallium dimer", "formula": "C18H42Ga2", "spin": "singlet", "starts_relaxed": {"by the learned potential": 72, "by DFT, until clearly higher": 2}, "in_PBE0-D3(BJ)": {"bonds_to_the_centre": [{"ligand": "iPr", "count": 6, "distances_Å": {"Ga–C": 1.988}, "bond_order": 0.84, "relaxed_force_constant_N_per_m": 205, "ligand's_intrinsic_charge_e": -0.26}], "angles_degrees": {"C–Ga–C": [118, 119, 122]}, "distance_between_the_centres_Å": 4.195, "bond_order_between_the_centres": 0.0, "centre's_charge_e": {"intrinsic": 0.79, "Bader": 1.27}, "dipole_moment_D": 0.05, "highest_filled_level_eV": -6.43, "orbital_gap_eV": 5.75, "zero_point_energy_kJ_per_mol": 1464.3, "entropy_at_298_K_J_per_mol_K": 854, "strongest_harmonic_infrared_bands_[cm⁻¹,km/mol]": [[538, 127], [3011, 671], [3074, 358], [3098, 169], [3107, 171]], "atoms_Å": "Ga 0.000 0.000 0.000; C 2.186 1.845 -0.022; C 1.706 0.624 -0.808; C 2.801 -0.426 -0.900; H 2.429 1.589 1.014; H 1.441 2.644 0.004; H 3.098 2.265 -0.464; H 1.454 0.957 -1.821; H 3.073 -0.814 0.086; H 2.508 -1.282 -1.512; H 3.715 -0.010 -1.341; C -1.505 -1.992 1.557; C -0.083 -1.612 1.171; C 0.780 -1.395 2.412; H -2.137 -2.195 0.688; H -1.990 -1.189 2.117; H -1.527 -2.884 2.195; H 0.374 -2.437 0.607; H 1.821 -1.179 2.162; H 0.409 -0.562 3.017; H 0.776 -2.280 3.060; C -1.592 2.111 -1.296; C -1.592 1.187 -0.087; C -1.673 1.985 1.215; H -2.471 2.767 -1.299; H -1.597 1.556 -2.237; H -0.710 2.758 -1.306; H -2.476 0.541 -0.137; H -0.805 2.639 1.343; H -1.728 1.341 2.097; H -2.558 2.631 1.229; Ga -0.598 -3.963 -1.238; C 1.016 -6.318 -1.423; C 0.960 -5.025 -0.608; C 2.296 -4.300 -0.647; H 1.207 -6.119 -2.483; H 0.089 -6.892 -1.360; H 1.827 -6.968 -1.075; H 0.739 -5.295 0.431; H 2.554 -3.983 -1.661; H 2.304 -3.407 -0.019; H 3.110 -4.948 -0.301; C -1.681 -1.624 -2.655; C -0.377 -2.371 -2.419; C 0.259 -2.792 -3.742; H -2.140 -1.272 -1.727; H -2.419 -2.262 -3.148; H -1.535 -0.749 -3.300; H 0.339 -1.703 -1.920; H 1.227 -3.280 -3.601; H -0.383 -3.489 -4.290; H 0.420 -1.929 -4.399; C -2.542 -5.599 0.249; C -2.427 -4.690 -0.966; C -2.852 -5.420 -2.241; H -3.557 -6.001 0.354; H -2.300 -5.077 1.177; H -1.866 -6.456 0.174; H -3.100 -3.836 -0.831; H -2.206 -6.278 -2.451; H -2.829 -4.772 -3.121; H -3.873 -5.810 -2.152"}}, {"species": "Ga(iPr)3", "name": "triisopropylgallium", "formula": "C9H21Ga", "spin": "singlet", "starts_relaxed": {"by the learned potential": 40, "by DFT, until clearly higher": 2}, "in_PBE0-D3(BJ)": {"bonds_to_the_centre": [{"ligand": "iPr", "count": 3, "distances_Å": {"Ga–C": 1.987}, "bond_order": 0.83, "relaxed_force_constant_N_per_m": 206, "ligand's_intrinsic_charge_e": -0.28}], "angles_degrees": {"C–Ga–C": [120]}, "centre's_charge_e": {"intrinsic": 0.83, "Bader": 1.26}, "dipole_moment_D": 0.34, "highest_filled_level_eV": -6.44, "orbital_gap_eV": 5.68, "zero_point_energy_kJ_per_mol": 730.8, "entropy_at_298_K_J_per_mol_K": 516, "strongest_harmonic_infrared_bands_[cm⁻¹,km/mol]": [[541, 77], [1494, 43], [3010, 346], [3073, 228], [3100, 179]], "atoms_Å": "Ga 0.000 0.000 0.000; C -1.049 0.108 2.748; C -1.112 -0.727 1.478; C -0.686 -2.171 1.747; H -1.403 1.130 2.590; H -0.027 0.178 3.131; H -1.661 -0.329 3.547; H -2.147 -0.747 1.118; H 0.353 -2.229 2.086; H -1.299 -2.625 2.535; H -0.776 -2.804 0.861; C 0.890 -1.678 -2.147; C -0.237 -0.690 -1.848; C -1.600 -1.323 -2.090; H 1.880 -1.228 -2.035; H 0.850 -2.549 -1.486; H 0.820 -2.060 -3.173; H -0.120 0.165 -2.524; H -1.775 -2.167 -1.417; H -2.418 -0.616 -1.939; H -1.686 -1.708 -3.114; C 2.016 1.983 -0.820; C 1.499 1.240 0.404; C 2.619 0.448 1.079; H 1.246 2.603 -1.284; H 2.855 2.642 -0.565; H 2.377 1.291 -1.586; H 1.123 1.972 1.129; H 3.025 -0.323 0.417; H 2.285 -0.049 1.994; H 3.457 1.101 1.352"}}], "notes_on_the_results": {"remarks": ["The lowest dimer found is a loose pair, with no bonded bridge."]}, "run_times": ["search over shapes, conformers and spins, with the learned potential OrbMol-v2, 2 runs (31 to 62 atoms): 309 to 1,803 s each on 4 vCPUs (AMD EPYC).", "PBE0-D3(BJ) relaxations and vibrations, in the DFT code (62 atoms): 1,774 s on 32 vCPUs (AMD EPYC).", "single points in four functionals, with PBE0's charges and bond orders, in the DFT code (62 atoms): 524 s on 32 vCPUs (AMD EPYC).", "PBE0-D3(BJ) relaxations and vibrations, in the DFT code (31 atoms): 220 s on 16 vCPUs (AMD EPYC).", "single points in four functionals, with PBE0's charges and bond orders, in the DFT code (31 atoms): 136 s on 16 vCPUs (AMD EPYC)."]}